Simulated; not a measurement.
{"formula": "BaFeB", "space_group": "P4/nmm", "property": "magnetocrystalline anisotropy and orbital moments", "method": {"name": "r²SCAN with spin–orbit coupling, in the projected form, by second variation, summed by tetrahedra", "program": "dft", "known_error": "On 20 ferromagnetic metals in our tests, given their measured structures and orders, it had the measured easy direction for 16 and the anisotropy constant within a factor of two for 10, but another order can reverse its sign. r²SCAN has no unique form for spins that can tilt. On 60 random magnets with small cells, in the DFT code but with smearing, older PAW data and coarser k-meshes, the spin–orbit part in its multicollinear form, which we trust less, differed from the projected form's by a median of 21%, and had the other sign for 6. In the projected form, second variation came within 10% of self-consistent runs for 56 of the 58 of those that had both."}, "notes": ["The anisotropy is for 0 K, and includes the dipolar energy. We haven't tested the orbital moments against measurements.", "The remaining notes are on the crystal's structure and ground state.", "r²SCAN puts the magnetic metals Cr, Fe and Co too low in energy beside many of their compounds, so one that has been made can seem unstable, most of all where that element is among its competing phases.", "r²SCAN+rVV10 can give a metal moments that are too large, or that the real one lacks, and can choose the wrong order."], "values": {"anisotropy_constant_MJ_per_m3": 0.42, "anisotropy_energy_meV_per_magnetic_atom": 0.17, "easy_axis": "c", "direction_is_clear_of_the_k_point_error": true, "orbital_moments_μB": {"spins along c": {"Ba": -0.001, "Fe": 0.01}, "spins along a": {"Ba": 0.004, "Fe": 0.039}}}, "structure": {"origin_choice": 2, "cell": {"a": 3.719, "c": 9.584}, "sites": [["Ba", "2c", 0.25, 0.25, 0.2844], ["Fe", "2a", 0.75, 0.25, 0], ["B", "2c", 0.25, 0.25, 0.9256]], "relaxed_in": "r²SCAN+rVV10", "starting_structure": "a guess, made by putting other elements into a known structure and scaling its cell"}, "ground_state": {"method": "r²SCAN+rVV10", "program": "dft", "energy_above_hull_meV_per_atom": 193, "magnetic_order": "antiferromagnetic"}, "notes_on_the_results": {"notes": ["In the calculated order, spins are parallel out to 9.48 Å, and opposed in all of the Fe–Fe pairs at 9.58 Å and in all at 9.94 Å. The real crystal's pattern can be another.", "Spin–orbit coupling is added to the collinear state by second variation. In r²SCAN the spin moments within atomic spheres are Ba ±0.11, Fe ±1.19, B ±0.12 μB.", "The easy axis is c. Spins at right angles to it, along a, cost 0.175 meV per magnetic atom more, so K = 0.42 MJ/m³, to within about 0.02 from the k-points and how they are summed.", "In meV per magnetic atom, the energy along a less that along c is made of +0.185 from spin–orbit coupling in second variation with smearing, +0.014 from removing the smearing and −0.024 from the dipolar fields between the atoms (without a sample's shape). Half the change in each element's spin–orbit energy is Ba +0.256, Fe −0.078, B +0.000. That splits what two elements cause together equally between them, and would add up to the first part if second order were exact.", "Orbital moments are means over a site's atoms, projected on orthogonalised (Löwdin) atomic orbitals, in second variation, and positive where parallel to the atom's spin.", "The dipolar part is summed over the spin density of the run without spin–orbit coupling. It leaves out each atom's field on itself, taking an atom to be all the points that lie nearest to it. With touching spheres as the atoms, it would be −0.022 meV per magnetic atom, in place of −0.024.", "In its projected form, r²SCAN sees the spin density only along the direction that is being tested, so a tilt of the spins away from that direction has no exchange field.", "The finest k-mesh has 1,296 points. The directions' energies are summed on it by tetrahedra, which have no smearing but converge more slowly with the k-mesh. The density, the spin and orbital moments and the elements' shares have a Gaussian smearing of 0.1 eV. The PAW data and the cutoff, of 561 eV, are the defaults of the DFT code."]}, "run_times": {"this_property": ["r²SCAN single point (12 atoms, 162 k-points, spin-polarised): 24 s on 4 vCPUs (Intel Xeon).", "NumPy and SciPy, dipolar sum over the spin density: 5 s on 4 vCPUs (Intel Xeon).", "r²SCAN single point with force-theorem magnetic anisotropy, continued from the converged state, 2 runs (12 atoms, 162 k-points, spin-polarised): 92 s and 4.3 min (1,296-point k-mesh for the non-self-consistent bands) on 4 vCPUs (Intel Xeon).", "Together these used 25 vCPU-minutes."]}}